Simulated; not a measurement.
{"formula": "Na2CdSi2S6", "space_group": "Cc", "property": "electric field gradients and quadrupole couplings", "method": {"name": "r²SCAN", "program": "dft", "known_error": "In our tests on 74 crystals, 83 quadrupole couplings of various elements lay typically 10% from the measured ones, and within 25% four times in five, though small ones can be far off."}, "notes": ["The gradients are for atoms at rest. Vzz is the tensor's principal value of largest size. A coupling is the size of eQVzz/h, for the isotope's tabulated quadrupole moment Q (Stone, IAEA, INDC(NDS)-0833, 2021). A site's number counts its element's sites in the structure's order.", "The remaining notes are on the crystal's structure and ground state.", "The gap in r²SCAN is typically 20 to 30% too narrow, by our tests."], "caution": "Some of these results are doubtful; see the notes after them.", "structure": {"cell": {"a": 7.296, "b": 12.492, "c": 11.449, "beta": 99.04}, "sites": [["Na", "4a", 0, 0.0117, 0], ["Na", "4a", 0.1061, 0.2989, 0.6366], ["Cd", "4a", 0.1664, 0.2502, 0.2873], ["Si", "4a", 0.0376, 0.365, 0.0126], ["Si", "4a", 0.3547, 0.024, 0.7635], ["S", "4a", 0.0991, 0.4348, 0.8494], ["S", "4a", 0.1013, 0.0511, 0.2727], ["S", "4a", 0.2952, 0.3427, 0.1193], ["S", "4a", 0.3492, 0.1822, 0.8172], ["S", "4a", 0.3743, 0.2743, 0.4868], ["S", "4a", 0.392, 0.0013, 0.5795]], "relaxed_in": "r²SCAN", "starting_structure": "a guess, made by putting other elements into another crystal's structure, and relaxing or resizing it with learned potentials"}, "values": {"sites": {"Na1": {"Vzz_1e21_V_per_m2": -0.31, "asymmetry": 0.75, "Vzz_axis": "towards a neighbouring S", "isotope": "23Na", "quadrupole_coupling_size_MHz": 0.787, "highest_NQR_line_MHz": 0.429}, "Na2": {"Vzz_1e21_V_per_m2": 0.5, "asymmetry": 0.84, "Vzz_axis": "at 82° to its shortest bond (to S)", "isotope": "23Na", "quadrupole_coupling_size_MHz": 1.26, "highest_NQR_line_MHz": 0.7}, "Cd": {"Vzz_1e21_V_per_m2": -2.28, "asymmetry": 0.59}, "Si1": {"Vzz_1e21_V_per_m2": 2.26, "asymmetry": 0.86}, "Si2": {"Vzz_1e21_V_per_m2": -3.08, "asymmetry": 0.82}, "S1": {"Vzz_1e21_V_per_m2": -12.4, "asymmetry": 0.8, "isotope": "33S", "quadrupole_coupling_size_MHz": 20.8, "highest_NQR_line_MHz": 11.5}, "S2": {"Vzz_1e21_V_per_m2": 10.2, "asymmetry": 0.75, "isotope": "33S", "quadrupole_coupling_size_MHz": 17.1, "highest_NQR_line_MHz": 9.31}, "S3": {"Vzz_1e21_V_per_m2": -11.7, "asymmetry": 0.74, "isotope": "33S", "quadrupole_coupling_size_MHz": 19.6, "highest_NQR_line_MHz": 10.7}, "S4": {"Vzz_1e21_V_per_m2": 9.91, "asymmetry": 0.91, "isotope": "33S", "quadrupole_coupling_size_MHz": 16.6, "highest_NQR_line_MHz": 9.4}, "S5": {"Vzz_1e21_V_per_m2": 11.3, "asymmetry": 0.71, "isotope": "33S", "quadrupole_coupling_size_MHz": 19.0, "highest_NQR_line_MHz": 10.3}, "S6": {"Vzz_1e21_V_per_m2": -11.9, "asymmetry": 0.9, "isotope": "33S", "quadrupole_coupling_size_MHz": 20.0, "highest_NQR_line_MHz": 11.2}}}, "ground_state": {"method": "r²SCAN", "program": "dft", "energy_above_hull_meV_per_atom": 2, "magnetic_order": "none"}, "notes_on_the_results": {"notes": ["Where the asymmetry is near 1, Vzz's sign and axis say little."]}, "run_times": {"this_property": ["r²SCAN single point with electric field gradients (22 atoms, 75 k-points): 16 s on 16 vCPUs (Intel Xeon)."]}}